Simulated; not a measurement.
{"formula": "Y5Zr4", "space_group": "I4/mmm", "property": "a calculation that gave no result", "of": {"calculation": "the analysis of the shells"}, "method": {"name": "the analysis of the shells, for the crystal as relaxed in r²SCAN", "program": "dft"}, "caution": "The crystal's structure or ground state is in some doubt; see the notes after the results.", "structure": {"cell": {"a": 10.384, "c": 4.72}, "sites": [["Y", "2a", 0, 0, 0], ["Y", "8h", 0.3292, 0.3292, 0], ["Zr", "8i", 0.3522, 0, 0]], "relaxed_in": "r²SCAN", "starting_structure": "a calculated one from the Alexandria database"}, "ground_state": {"method": "r²SCAN", "program": "dft", "energy_above_hull_meV_per_atom": 147, "magnetic_order": "antiferromagnetic", "kind_of_order_is_decided_in_this_method": false}, "notes_on_the_results": {"notes": ["The DFT code has no result, since this run didn't finish.", "The remaining notes are on the crystal's structure and ground state.", "The magnetic order is undecided, since the lowest states are too close to rank with confidence. DFT often gives a metal weak moments that the real one lacks, so this one's may not be real.", "In its magnetic order, a distortion strains the crystal by up to 0.5% and shifts atoms by up to 0.02 Å, which is averaged out in the structure that is given."]}, "run_times": {"this_calculation": ["r²SCAN single point with density of states (36 atoms, 60 k-points, 315-point k-mesh for the density of states, spin-polarised): 28 min on 32 vCPUs (AMD EPYC).", "r²SCAN single point with density of states, with its SCF unconverged, 2 runs (36 atoms, 192 k-points, 315-point k-mesh for the density of states, spin-polarised): 89 min to 2.6 h each on 32 vCPUs (AMD EPYC).", "r²SCAN single point with density of states, out of memory (36 atoms, 192 k-points, 315-point k-mesh for the density of states, spin-polarised): 5 s on 32 vCPUs (AMD EPYC).", "Together these used 146 vCPU-hours."]}}